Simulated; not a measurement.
{"formula": "AgCu2AsS4", "space_group": "I-42m", "property": "point defect", "of": {"defect": "F on S's site"}, "method": {"name": "r²SCAN supercell at one k-point, searched from several starting structures in PBEsol, corrected for its size, and set against HSE06's band edges", "program": "VASP 6.6.1, with our DFT code for the band edges and the permittivity, and pydefect 0.10.1 for the correction", "known_error": "Twenty donors' levels were 0.15 eV from measured ones on average, but the seven deeper than 0.1 eV were 0.4 off and the worst 1.4; formation energies were 0.5 eV off for Schottky and Frenkel pairs, nearly all in halides, and a like calculation of neutral oxygen vacancies was 0.8 eV off."}, "notes": ["F₂ is taken as no richer than at 1000 K and 1 bar, and all else is at 0 K.", "Only the nearest neighbours are listed, so longer bonds may be left out.", "The remaining notes are on the crystal's structure and ground state.", "r²SCAN puts Cu's and Ag's filled d levels too high, so such a compound's gap is typically 0.6 to 1.1 eV too narrow, and can close."], "caution": "Some of these results are doubtful; see the notes after them.", "values": {"host_band_gap_eV": 1.2, "stable_charges": null, "transition_levels": [{"charges": "0/-1", "above_valence_band_eV": null, "below_conduction_band_eV": null}], "formation_energy_with_fermi_level_at_valence_band_top_eV": {"0": null, "-1": 1.55}, "formation_energy_with_fermi_level_in_mid_gap_eV": null, "growth_for_these_energies": {"favours_the_defect": "most", "chemical_potentials_from_elements_at_0_K_eV": {"F": -2.86, "S": -0.01}, "in_equilibrium_with": ["the phases into which the crystal would decompose, in its place", "solid AgS₂ (structure by analogy)", "solid Ag₇AsS₆ from the Materials Project", "solid Ag₃AsS₄ from the Materials Project", "solid AsF₃ from the Materials Project"]}}, "structure": {"cell": {"a": 5.53, "c": 10.172}, "sites": [["Ag", "2a", 0, 0, 0], ["Cu", "4d", 0, 0.5, 0.25], ["As", "2b", 0, 0, 0.5], ["S", "8i", 0.2265, 0.2265, 0.3661]], "relaxed_in": "r²SCAN", "starting_structure": "a calculated one from the Alexandria database"}, "ground_state": {"method": "r²SCAN", "program": "our DFT code", "energy_above_hull_meV_per_atom": 21, "magnetic_order": "none"}, "notes_on_the_results": {"notes": ["Charges from +1 to −1 were calculated, in a supercell of 48 atoms whose images lie 10.1 Å apart. There, at one mean-value k-point, away from Γ, VASP relaxed eleven defect structures with PBEsol, and then, with r²SCAN, the best at each charge that the defect held. A relaxation stops, often at its first step in the second functional, once it is predicted to gain under 4 meV more in the first or 8 meV in the second, and that gain is counted. One that runs out of steps may have up to 50 meV left. The size correction (after Kumagai and Oba) uses a static permittivity of 12.1 to 13.4 by axis, from our DFT code's perturbation theory with r²SCAN. That functional gives this crystal a direct gap of only 0.41 eV, so the permittivity is a rough one, from a coarse k-mesh that avoids the points of high symmetry.", "Aligned by the mean electrostatic potential, HSE06's valence-band top lies 0.59 eV below r²SCAN's, and its conduction-band bottom 0.18 eV above r²SCAN's, whose gap is 0.43 eV with the supercell's settings. Unless it is said below, a deep level stays put while those edges move, so its depth changes by that edge's shift.", "It isn't known whether the defect can turn positive.", "At a charge of −1, it has 2 Cu at 2.14 Å and 1 Ag at 2.38 Å, where S had 1 As at 2.23 Å, 2 Cu at 2.29 Å and 1 Ag at 2.54 Å (of which 1 As is now 2.77 Å away), and lies 0.8 Å off the site.", "At a charge of +1 it or the atoms near it can rearrange, but the best such structure that was found seems to miss being stable by 0.55 eV (which isn't settled) where it comes nearest: it has 1 Cu at 2.02 Å, 1 As at 2.37 Å and 1 Ag at 2.38 Å, where S had 1 As at 2.23 Å, 2 Cu at 2.29 Å and 1 Ag at 2.54 Å (of which 1 Cu is now 3.45 Å away), and lies 0.7 Å off the site.", "These energies put the crystal 21 meV per atom above its competing phases of other formulas, which is within the functional's error, so it is taken as level with them, which narrows the chemical potentials' range or fixes them.", "This method gives each carrier all of its band edge's move from r²SCAN to HSE06, or none of it, though a carrier may really take a part. Carriers in a wide orbital are given all of it, which raises the calculated state by 1.2 eV at a charge of +1, and may be too much. So the energy at a charge of +1 turns on that, and isn't settled. That leaves the list of stable charges unsettled.", "The charge +1 would be stable if its energy weren't taken to move with the valence-band top from r²SCAN to HSE06. In our runs HSE06 gave about two thirds of such defects a positive charge, so any level near that band may be wrong, and +1 may be stable. The hole at a charge of 0 may then be deep, so that charge's energy and levels aren't settled. That charge may be the lowest in mid-gap, so the energy there isn't settled.", "These numbers aren't settled, and are only for information. The charges that came out stable are 0 and −1. With the Fermi level at the valence-band top, the formation energy came out at 2.06 eV at a charge of +1 and 1.51 eV at 0. Counted from the valence-band top, the runs put the level (0/−1) at 0.04 eV. In mid-gap the formation energy came out at 0.95 eV."]}, "run_times": {"this_property": ["Our DFT code, r²SCAN single point (8 atoms, 75 k-points): 4 s on 4 vCPUs (AMD EPYC 9R45).", "Our DFT code, HSE06 single point with band energies (8 atoms, 5×5×5 k-mesh, bands at 1 k-point): 59 s on 16 vCPUs (AMD EPYC).", "Our DFT code, r²SCAN single point with band energies (8 atoms, 147 k-points, bands at 4 k-points): 10 s on 4 vCPUs (AMD EPYC).", "Our DFT code, r²SCAN DFPT permittivity and Born charges with their ground state (8 atoms, 75 k-points): 13 min on 4 vCPUs (Intel Xeon Platinum 8488C).", "Our DFT code, r²SCAN DFPT Γ-point phonons with their ground state (8 atoms, 75 k-points): 22 min on 4 vCPUs (Intel Xeon 6975P-C).", "pydefect, finite-size charge corrections, 10 runs: 2 s each on 4 vCPUs, summing to 20 s.", "Its runs, timed or not, include those on the perfect crystal, and any on an element, but not those behind its hull of competing phases."]}}